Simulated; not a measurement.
{"formula": "Cu2MgO3", "space_group": "Pmmn", "property": "lattice thermal conductivity", "of": {"temperature_K": 600}, "method": {"name": "the phonons' Boltzmann equation with three-phonon, four-phonon and isotope scattering but none by spins, and wave-like tunnelling between branches, on forces from r²SCAN", "program": "The DFT code, phono3py 4.13 and FourPhonon 1.3, with our own scripts for the force constants", "known_error": "In our test of r²SCAN near 300 K on 44 crystals that are bonded in three dimensions, it lay typically 13% above single crystals' measured values and 50% above polycrystals', and one in ten was off by a factor of 2. None of those was a metal or a magnet, or held hydrogen."}, "notes": ["The conductivity is a mean over directions, for the perfect lattice as it is at 0 K, whether or not that survives to this temperature.", "The force constants were fitted to the forces in 58 randomly displaced supercells, with Born charges found by perturbation theory with PBEsol+U, on the crystal as relaxed in that.", "The strongest bonds set the cubic forces' share, which says little of a loosely held atom.", "The carriers' medians are weighted by the heat that each mode carries, and that of the free path needn't be the product of the other two. These medians follow whichever modes still carry the heat, so more scattering can raise them.", "Branches are counted from the lowest at each wavevector.", "The phonons' mesh has 715 wavevectors, and a listed mode's share of the heat is that of all its equivalent wavevectors together. The modes nearest Γ also stand for the longer waves that the mesh misses, so their shares, and those of the lowest frequencies, depend on the mesh.", "Tunnelling between branches is in the conductivity, and is left out of the shares of the heat and of the medians. Tunnelling isn't calculated again for any figure in grains, with one isotope or without four-phonon scattering.", "The grains' walls are taken to scatter every phonon.", "The heat capacity and the diffusivity too are the vibrations' alone.", "Wavevectors q are in the reciprocal axes of the conventional cell.", "The remaining notes are on the crystal's structure and ground state.", "r²SCAN can choose the wrong magnetic order, or give one to a crystal that really has none."], "caution": "The crystal's structure or ground state is in some doubt; see the notes after the results.", "values": {"conductivity_W_per_m_K": 8.0, "conductivity_by_axis_W_per_m_K": {"a": 10, "b": 7.9, "c": 6.0}, "isotopically_pure_conductivity_W_per_m_K": 8.1, "conductivity_in_100_nm_grains_W_per_m_K": 5.0, "lattice_thermal_diffusivity_mm2_per_s": 2.0, "isochoric_heat_capacity_MJ_per_m3_K": 3.91, "heat_carriers": {"median_free_path_nm": 32, "median_speed_km_per_s": 3.4, "median_lifetime_ps": 9.5, "percent_of_heat_capacity_that_carries_half_the_heat": 0.45}, "frequency_below_which_heat_is_carried_cm-1": {"50%": 65, "90%": 251}, "percent_of_heat_by_frequency_cm-1": {"0 to 50": 39, "50 to 100": 25, "100 to 150": 15, "150 to 200": 7, "200 to 250": 4, "250 to 300": 3, "300 to 350": 2, "350 to 400": 1, "over 400": 4}, "percent_of_heat_by_branch": {"1": 19, "2": 34, "3": 14, "4": 3, "5": 5, "6": 2, "7 to 36": 23}, "modes_that_carry_the_most_heat": [{"branch": 2, "at": "q = (0, 1/5, 0)", "equivalent_wavevectors": 2, "frequency_cm-1": 31, "speed_km_per_s": 4.3, "lifetime_ps": 200, "percent_of_heat": 8.1}, {"branch": 2, "at": "q = (0, 0, 1/13)", "equivalent_wavevectors": 2, "frequency_cm-1": 27, "speed_km_per_s": 3.4, "lifetime_ps": 200, "percent_of_heat": 5.9}, {"branch": 2, "at": "q = (0, 1/5, 1/13)", "equivalent_wavevectors": 4, "frequency_cm-1": 40, "speed_km_per_s": 3.8, "lifetime_ps": 92, "percent_of_heat": 5.6}, {"branch": 2, "at": "q = (1/11, 0, 0)", "equivalent_wavevectors": 2, "frequency_cm-1": 31, "speed_km_per_s": 4.1, "lifetime_ps": 110, "percent_of_heat": 4.5}, {"branch": 1, "at": "q = (1/11, 0, 0)", "equivalent_wavevectors": 2, "frequency_cm-1": 26, "speed_km_per_s": 3.5, "lifetime_ps": 130, "percent_of_heat": 4.0}, {"branch": 3, "at": "q = (0, 2/5, 1/13)", "equivalent_wavevectors": 4, "frequency_cm-1": 66, "speed_km_per_s": 3.9, "lifetime_ps": 39, "percent_of_heat": 2.0}, {"branch": 1, "at": "q = (0, 1/5, 1/13)", "equivalent_wavevectors": 4, "frequency_cm-1": 33, "speed_km_per_s": 3.0, "lifetime_ps": 48, "percent_of_heat": 1.9}, {"branch": 3, "at": "q = (0, 1/5, 0)", "equivalent_wavevectors": 2, "frequency_cm-1": 38, "speed_km_per_s": 4.6, "lifetime_ps": 36, "percent_of_heat": 1.7}], "heat_capacity_weighted_anharmonic_linewidth_percent_of_frequency": 3.9, "cubic_forces_at_classical_thermal_displacements_percent_of_harmonic": 27, "four_phonon_percent_of_heat_carrying_phonons_scattering": 12, "tunnelling_percent_of_conductivity": 7}, "structure": {"origin_choice": 2, "cell": {"a": 4.001, "b": 9.383, "c": 3.184}, "sites": [["Cu", "4e", 0.25, 0.5868, 0.1646], ["Mg", "2a", 0.25, 0.25, 0.3815], ["O", "2b", 0.25, 0.75, 0.5233], ["O", "4e", 0.25, 0.097, 0.8897]], "relaxed_in": "r²SCAN", "starting_structure": "a measured one from the Crystallography Open Database"}, "ground_state": {"method": "r²SCAN", "program": "dft", "energy_above_hull_meV_per_atom": 35, "magnetic_order": "antiferromagnetic"}, "notes_on_the_results": {"notes": ["The forces are those of the antiferromagnetic state that was calculated, at 0 K. Its spins then have less symmetry than the crystal, so the fit averages the force constants over their domains, and misses the harmonic forces by 1.1%. Heat that the spins carry is left out, and so is their scattering of phonons. That scattering would lower the lattice's part, above all where the spins are disordered. In our test at 300 K, MnF₂, MnO and MnTe, and NiO and Fe₂O₃ with a U, came out at 0.7 to 1.4 times their measured conductivities, but Cr₂O₃ at 3.4 times.", "The conductivity would be 15% higher without four-phonon scattering, and 2% lower in the relaxation-time approximation.", "Our own correction for the longest sound waves, which phono3py's mesh samples poorly, gives 15% of the conductivity.", "A separate calculation of its harmonic spectrum, by frozen waves, found no imaginary mode at its own wavevectors.", "The remaining notes are on the crystal's structure and ground state.", "Without a U, the gap in r²SCAN of a compound with moments on an open d shell can be several times too narrow."]}, "run_times": {"this_property": ["Drawing of randomly displaced supercells: 3 s on 4 vCPUs (AMD EPYC).", "r²SCAN single point, 62 runs (spin-polarised): from 22 s (72 atoms, 2×2×2 k-mesh) to 2.7 min (120 atoms, 18 k-points) on 16 vCPUs (AMD EPYC), summing to 63 min.", "PBEsol+U single point, 4 runs (24 atoms, spin-polarised): from 11 s to 13 s (both of those: 40 k-points) on 4 vCPUs (AMD EPYC), summing to 46 s.", "PBEsol+U single point (24 atoms, 168 k-points, spin-polarised): 13 s on 16 vCPUs (AMD EPYC).", "PBEsol+U search for the lowest filling of the orbitals, 2 runs (24 atoms, 15 k-points, spin-polarised, light settings): 7 to 18 s each on 4 vCPUs (AMD EPYC).", "PBEsol+U relaxation (24 atoms, 40 k-points, spin-polarised, 7 steps): 16 s on 16 vCPUs (AMD EPYC).", "PBEsol+U single point with band energies, 3 runs (24 atoms, 168 k-points, spin-polarised): from 20 s (bands at 101 k-points) to 25 s (bands at 81 k-points) on 16 vCPUs (AMD EPYC), summing to 67 s.", "PBEsol+U DFPT permittivity and Born charges with their ground state (24 atoms, 70 k-points, 288-point k-mesh for the field's response in a reduced basis, spin-polarised): 9.4 min on 32 vCPUs (AMD EPYC).", "phono3py and FourPhonon, phonon Boltzmann transport with three-phonon scattering and randomly sampled four-phonon processes, after a fit of force constants to given forces (12 atoms, 715 three-phonon q-points): 6.3 min on 16 vCPUs (AMD EPYC).", "Together these used 24 vCPU-hours."]}}